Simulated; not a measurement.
{"material": "amorphous Hf₃₁Y₂₉Zr₂₆Al₁₄ oxide", "family": "amorphous high-κ oxides", "design": {"base": "Hf", "second": "Zr", "second_percent": 26, "third": "Al", "third_percent": 14, "fourth": "Y", "fourth_percent": 29, "nitrogen": 0}, "nominal_atomic_percent": {"Al": 5.03, "Hf": 11.13, "O": 64.09, "Y": 10.41, "Zr": 9.34}, "method": "One cell of this glass, which learned potentials quenched from the melt and DFT then relaxed. One cell's values scatter about the glass's. Springs kept the hot anions from pairing. So fast a quench leaves more disorder than a real glass has, and the composition may really crystallise or unmix. VASP then calculated the cells in r²SCAN+rVV10 at one k-point, without spin. A learned potential proposes how the ions follow a strain or a field, and directions in which it slides are pinned. That can leave one cell's modulus a fifth too high. The moduli are Voigt's averages, an upper bound. Neighbours are counted within 1.32 times the cation's usual distance to its three nearest anions, and their means are over the cations. The mean bond length averages each kind of bond's median. The formation energy is from the elements' crystals and molecules, with no correction. The electrons' responses are plain r²SCAN's. The spectrum is of independent electrons on a finer mesh, with the empty bands raised by HSE06's shift. Tauc's line is fitted where α is 30,000 to 200,000 per cm, and no gap is given where it ends well below the cells' lowest transitions. The index is at 633 nm, from ε∞ in a finite field, with that spectrum's dispersion.", "check_against_measurements": {"summary": "Against measurements on dense films and bulk glasses of oxides and oxynitrides, this method's mean error, and its root-mean-square error in a change, were: density 1% low and 5% (45 cases); Young's modulus 18% low and 21% (29 cases); index 1% high and 3% (34 cases); dielectric constant κ 3% low and 37% (76 cases); Tauc gap 13% low and 23% (31 cases, and 1 with no value). Over amorphous materials of all sorts, they were 1% high and 2% for 50 bond lengths, and 1% high and 13% for 53 coordination numbers. No formation energy or thermal conductivity was compared.", "properties": {"density": {"bar": "met", "least_change_taken_as_resolved": "12%"}, "Young's modulus": {"bar": "missed, with an error in a change of 21% (23% among films), against a bar of 11% and 64% for predicting no change", "least_change_taken_as_resolved": "26%"}, "refractive index": {"bar": "missed, with an error in a change of 4.1% among films, against a bar of 3.5% and 19% for predicting no change", "least_change_taken_as_resolved": "7%"}, "dielectric constant κ": {"bar": "missed, with an error in a change of 37% (45% among films), against a bar of 15% and 90% for predicting no change", "least_change_taken_as_resolved": "57%"}, "Tauc gap": {"bar": "missed, with an error in a change of 23%, against a bar of 9% and 39% for predicting no change", "least_change_taken_as_resolved": "26%"}, "mean bond length": {"bar": "missed, with an error in a change of 2.7% among films, against a bar of 2% and 22% for predicting no change", "least_change_taken_as_resolved": "4%"}, "mean coordination number": {"bar": "missed, with an error in a change of 13% (15% among films), against a bar of 10% and 69% for predicting no change", "least_change_taken_as_resolved": "17%"}}}, "atoms_in_the_cell": {"Al": 5, "Hf": 11, "O": 66, "Y": 11, "Zr": 10}, "density_g_per_cm3": 6.259, "youngs_modulus_gpa": 133.809, "mean_coordination": 6.081, "mean_bond_length_angstrom": 2.136, "formation_energy_ev_per_atom": -3.698, "static_dielectric_constant": 16.433, "refractive_index": 2.022, "tauc_gap_ev": 5.456, "bulk_modulus_gpa": 112.46, "shear_modulus_gpa": 51.398, "electronic_dielectric_constant": 3.972, "hse06_gap_between_levels_at_gamma_ev": 5.137, "failures": [], "structure_from_the_learned_potential": {"cubic_cell_side_angstrom": 11.051, "positions_angstrom": {"Al": [[5.035, 5.738, 7.488], [9.618, 2.287, 1.545], [9.534, 9.965, 5.001], [7.41, 7.788, 1.123], [1.252, 0.305, 5.912]], "Hf": [[2.769, 3.001, 5.339], [7.333, 6.372, 9.071], [6.6, 9.443, 4.243], [7.283, 4.886, 0.947], [3.67, 10.917, 10.976], [1.77, 5.806, 8.132], [1.374, 9.586, 8.859], [1.04, 4.365, 0.078], [1.213, 9.03, 3.703], [4.434, 0.743, 3.613], [4.331, 8.295, 2.091]], "O": [[9.159, 0.711, 0.815], [5.787, 4.675, 6.172], [2.579, 7.853, 8.274], [4.504, 9.756, 8.488], [8.302, 6.42, 1.851], [8.626, 9.875, 3.435], [6.039, 4.714, 8.707], [9.942, 5.373, 4.958], [4.461, 2.821, 8.141], [7.007, 7.456, 4.922], [1.352, 6.248, 10.183], [3.085, 2.355, 3.336], [5.732, 7.321, 8.161], [2.371, 8.926, 2.094], [4.306, 1.646, 5.488], [2.389, 4.59, 6.506], [5.355, 9.485, 5.955], [10.846, 8.31, 2.162], [5.5, 4.21, 0.317], [3.635, 4.585, 4.282], [8.153, 10.002, 6.102], [1.177, 6.74, 6.402], [0.942, 2.579, 4.498], [3.793, 5.659, 8.837], [6.44, 0.429, 4.173], [7.894, 2.617, 5.861], [3.38, 6.977, 0.786], [2.682, 8.425, 4.957], [1.314, 6.841, 3.515], [8.44, 5.151, 10.303], [8.088, 3.052, 0.996], [8.371, 5.464, 7.597], [10.545, 8.533, 4.922], [6.437, 8.405, 2.41], [6.485, 6.83, 10.985], [10.659, 3.27, 10.16], [0.182, 10.807, 2.736], [2.402, 0.473, 9.435], [10.222, 2.649, 7.429], [8.018, 10.791, 9.147], [4.388, 6.796, 3.447], [5.082, 1.164, 10.399], [10.523, 0.236, 5.703], [10.873, 5.336, 8.11], [4.881, 9.362, 0.376], [6.458, 4.616, 3.022], [6.311, 0.947, 7.455], [8.254, 8.094, 8.563], [2.063, 11.02, 4.369], [2.46, 9.115, 10.491], [2.896, 3.772, 0.558], [2.97, 0.546, 1.638], [7.875, 2.606, 8.819], [5.452, 2.023, 2.431], [0.322, 2.645, 1.489], [4.656, 9.816, 3.425], [1.938, 1.682, 6.822], [8.431, 8.974, 0.351], [9.313, 2.441, 3.29], [2.128, 10.178, 6.997], [0.317, 5.724, 1.348], [10.852, 8.436, 8.287], [4.236, 6.698, 6.168], [10.721, 11.023, 8.692], [11.038, 9.278, 10.87], [2.035, 3.824, 9.243]], "Y": [[6.632, 9.541, 7.741], [7.245, 1.336, 10.55], [4.288, 3.888, 2.242], [4.052, 0.746, 7.651], [10.064, 6.907, 6.678], [10.072, 3.266, 5.24], [10.207, 6.421, 3.079], [0.861, 1.952, 8.761], [8.807, 0.886, 7.316], [7.2, 2.401, 3.698], [4.196, 7.778, 9.914]], "Zr": [[4.127, 3.893, 9.814], [2.535, 6.243, 4.938], [9.511, 9.403, 9.528], [3.655, 8.665, 6.669], [9.723, 9.97, 1.673], [5.833, 5.963, 4.53], [9.432, 4.1, 8.759], [6.421, 3.008, 7.347], [1.341, 7.633, 0.731], [1.385, 1.408, 2.74]]}}, "structure_relaxed_by_dft": {"cubic_cell_side_angstrom": 11.02, "positions_angstrom": {"Al": [[5.003, 5.699, 7.472], [9.601, 2.281, 1.529], [9.506, 9.937, 4.992], [7.386, 7.773, 1.115], [1.254, 0.288, 5.902]], "Hf": [[2.785, 2.99, 5.329], [7.301, 6.347, 9.035], [6.58, 9.417, 4.246], [7.26, 4.877, 0.944], [3.653, 10.888, 10.927], [1.768, 5.794, 8.112], [1.369, 9.544, 8.859], [1.039, 4.342, 0.075], [1.213, 9.019, 3.693], [4.437, 0.743, 3.596], [4.32, 8.284, 2.096]], "O": [[9.135, 0.712, 0.801], [5.769, 4.66, 6.153], [2.574, 7.828, 8.27], [4.486, 9.723, 8.513], [8.284, 6.411, 1.833], [8.599, 9.842, 3.434], [6.017, 4.678, 8.677], [9.917, 5.367, 4.95], [4.415, 2.823, 8.032], [6.972, 7.449, 4.951], [1.361, 6.226, 10.164], [3.098, 2.351, 3.334], [5.698, 7.287, 8.128], [2.368, 8.915, 2.089], [4.344, 1.654, 5.466], [2.361, 4.579, 6.474], [5.311, 9.501, 5.959], [10.816, 8.296, 2.149], [5.493, 4.198, 0.301], [3.67, 4.575, 4.277], [8.127, 9.971, 6.088], [1.182, 6.742, 6.383], [0.954, 2.606, 4.467], [3.776, 5.612, 8.816], [6.437, 0.43, 4.144], [7.876, 2.595, 5.835], [3.386, 6.943, 0.812], [2.678, 8.403, 4.936], [1.314, 6.83, 3.476], [8.41, 5.136, 10.267], [8.074, 3.049, 1.003], [8.337, 5.445, 7.56], [10.519, 8.508, 4.899], [6.426, 8.374, 2.417], [6.449, 6.822, 10.949], [10.614, 3.253, 10.132], [0.18, 10.783, 2.748], [2.371, 0.452, 9.403], [10.196, 2.642, 7.402], [7.975, 10.768, 9.146], [4.368, 6.794, 3.455], [4.99, 1.27, 10.315], [10.499, 0.237, 5.683], [10.838, 5.336, 8.105], [4.888, 9.362, 0.388], [6.449, 4.605, 3.009], [6.296, 0.919, 7.448], [8.219, 8.07, 8.551], [2.077, 11.001, 4.362], [2.471, 9.085, 10.486], [2.888, 3.746, 0.561], [2.961, 0.554, 1.622], [7.844, 2.591, 8.788], [5.453, 2.007, 2.379], [0.332, 2.638, 1.468], [4.643, 9.786, 3.434], [1.942, 1.67, 6.789], [8.414, 8.955, 0.357], [9.311, 2.423, 3.278], [2.119, 10.139, 6.984], [0.309, 5.693, 1.352], [10.814, 8.409, 8.259], [4.218, 6.663, 6.154], [10.678, 10.991, 8.662], [0.01, 9.241, 10.824], [2.027, 3.795, 9.221]], "Y": [[6.603, 9.518, 7.742], [7.194, 1.355, 10.526], [4.284, 3.879, 2.222], [4.049, 0.726, 7.611], [10.029, 6.899, 6.663], [10.054, 3.264, 5.232], [10.167, 6.408, 3.074], [0.852, 1.939, 8.731], [8.776, 0.878, 7.3], [7.192, 2.403, 3.67], [4.198, 7.734, 9.904]], "Zr": [[4.123, 3.809, 9.782], [2.524, 6.223, 4.91], [9.482, 9.381, 9.509], [3.634, 8.627, 6.655], [9.69, 9.952, 1.684], [5.807, 5.942, 4.526], [9.398, 4.091, 8.729], [6.395, 2.988, 7.306], [1.341, 7.596, 0.749], [1.387, 1.417, 2.735]]}}, "run_times": ["melt and quench on the learned potential PET-MAD-S 1.6, 6 runs (98 to 103 atoms): 6,824 to 12,805 s each on 4 vCPUs (AMD EPYC).", "r²SCAN+rVV10 relaxation in VASP, 6 runs (98 to 103 atoms): 237 to 653 s each on 16 vCPUs (AMD EPYC, Intel Xeon).", "r²SCAN response to a field in VASP, 4 runs (98 to 103 atoms): 866 to 2,305 s each on 16 vCPUs (AMD EPYC, Intel Xeon).", "r²SCAN+rVV10 force constants in VASP, 4 runs (98 to 103 atoms): 477 to 1,071 s each on 16 vCPUs (AMD EPYC, Intel Xeon).", "r²SCAN+rVV10 elastic constants in VASP, 6 runs (98 to 103 atoms): 825 to 1,322 s each on 16 vCPUs (AMD EPYC, Intel Xeon).", "HSE06 levels in VASP, 4 runs (98 to 103 atoms): 196 to 345 s each on 16 vCPUs (AMD EPYC, Intel Xeon).", "r²SCAN optical spectrum in VASP, 4 runs (98 to 103 atoms): 607 to 1,011 s each on 16 vCPUs (AMD EPYC)."]}